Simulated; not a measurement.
{"formula": "BP", "space_group": "F-43m", "property": "a dopant's or impurity's charge states, levels and formation energy", "of": {"defect": "Cd on B's site"}, "series": ["Guests on B's site in BP (F-43m)", "Cd on B's site in different crystals"], "results": {"r²SCAN": {"method": {"name": "r²SCAN supercell at one k-point, searched from several starting structures in PBEsol, corrected for its size, and set against HSE06's band edges, with the energies of the states that are stable or nearly so from a larger supercell of 128 atoms at four k-points", "program": "VASP 6.6.1 for the supercells and the alignment of the band edges, and our DFT code for the host's permittivities, gap in HSE06 and competing phases, with our own scripts for the search, the relaxations and the size correction", "known_error": "As it's run here, 23 levels of single acceptors were 0.20 eV from measured ones on average, or 48% of their mean depth, and mostly too deep. It gave no value for 1 more, which may be the harder ones. The tests of the method as it's run here weren't blind: the calculation, and our rules for which values count, were refined after results on those cases had been seen, though nothing was fitted to them. With earlier builds and no larger supercell, a blind test missed our pass mark on 15 acceptors, whose depths were 0.20 eV from measured ones on average (75% of the mean depth), and mostly too large. Formation energies were checked only for 8 interstitial 3d metals in Si, and were 0.43 eV (16%) from measured ones on average, and mostly too low.", "formation_energies": "They are VASP's, all lowered by 0.09 eV, which is our DFT code's difference from it on single points at a charge of −1, each with its own elements. That is because VASP's PAW files here are lighter."}, "values": {"host_band_gap_in_HSE06_eV": 1.96, "stable_charges": [1, 0, -1], "transition_levels": [{"charges": "+1/0", "above_valence_band_eV": 0.42, "below_conduction_band_eV": 1.54}, {"charges": "0/-1", "above_valence_band_eV": 0.93, "below_conduction_band_eV": 1.03}], "formation_energy_with_fermi_level_at_valence_band_top_eV": {"+1": 4.51, "0": 4.93, "-1": 5.86}, "formation_energy_with_fermi_level_in_mid_gap_eV": 4.87, "growth_for_these_energies": {"favours_the_defect": "most", "chemical_potentials_from_elements_at_0_K_eV": {"Cd": -0.07, "B": -0.7}, "in_equilibrium_with": ["solid Cd₃P₂ from the Materials Project", "solid CdP₂ from the Materials Project"]}, "unpaired_electrons": {"+1": 0, "0": 1, "-1": 0}, "capture_of_a_carrier": {"check_of_the_relaxation_energy": {"method": "r²SCAN in VASP, on its own structures, corrected for each cell's size", "in_the_first_supercell_at_one_k_point_eV": 0.12, "in_128_atoms_with_four_k_points_eV": 0.08, "note": "With those four the defect's level is a partly filled band, which can hide a real Jahn–Teller distortion, so that cell's value may itself be too low."}, "charge_before": 0, "captures": "electron", "zero_phonon_line_eV": 1.03, "relaxation_energy_eV": 0.12, "mean_phonon_energy_meV": 82, "huang_rhys_factor": 1.5, "classical_barrier_to_nonradiative_capture_eV": 1.68, "emission_peak_if_radiative_eV": 0.91, "emission_width_at_300_K_eV": 0.25}}, "bader_charges": {"method": "Bader's partition of r²SCAN's density in our DFT code, on VASP's structures and spins, in units of e. They are usually much smaller than formal charges.", "by_the_cell's_charge": {"+1": {"guest": 0.43, "atom_that_it_replaces": 0.67, "nearest_neighbours": [{"element": "P", "count": 4, "mean_charge": -0.83, "in_the_perfect_crystal": -0.67}]}, "0": {"guest": 0.41, "atom_that_it_replaces": 0.67, "nearest_neighbours": [{"element": "P", "count": 4, "mean_charge": -0.85, "in_the_perfect_crystal": -0.67}]}, "−1": {"guest": 0.37, "atom_that_it_replaces": 0.67, "nearest_neighbours": [{"element": "P", "count": 4, "mean_charge": -0.84, "in_the_perfect_crystal": -0.67}]}}}, "second_code": {"method": "Our DFT code repeated the stable states in r²SCAN as single points on VASP's structures and spins, with its own PAW files and its own energies of the elements. It then searched each for a lower electronic state, with the spin free and the atoms held. The structures, the band edges, any change in a larger supercell and any hydrogen-like estimate are taken from the first calculation, so those aren't checked.", "levels_above_valence_band": {"(+1/0)": {"VASP_eV": 0.42, "dft_eV": 0.43, "difference_as_percent_of_the_gap": 0.5}, "(0/−1)": {"VASP_eV": 0.93, "dft_eV": 0.91, "difference_as_percent_of_the_gap": -1.1}}, "formation_energy_from_the_elements_in_mid_gap": {"VASP_eV": 5.59, "dft_eV": 5.5, "difference_as_percent": -1.6}, "search_by_charge": {"+1": "It found no state more than 0.05 eV lower.", "0": "It found no state more than 0.05 eV lower.", "−1": "It found no state more than 0.05 eV lower."}}, "g0w0": {"method": "Our DFT code ran G₀W₀ from r²SCAN, without spin–orbit coupling, on the host's own cell, with a k-mesh of 5×5×5, and on the defect's closed shells, with the supercell's 54 sites and one k-point. A closed shell's quasiparticle gives the level with the atoms held, and our own code corrects that for the cell's size, taking its charge as a point. VASP's energy of the relaxation that follows is added where an electron leaves, and subtracted where one arrives. A level that takes several electrons at once is the mean of its steps. These levels weren't converged in the cell's size or checked against measurements, and a d or f level can depend strongly on the functional from which G₀W₀ starts.", "host's_gap_eV": 2.15, "levels": {"(+1/0)": {"r²SCAN's_level_as_percent_of_HSE06's_gap": 21, "G₀W₀'s_level_above_its_valence_band_eV": 0.33, "as_percent_of_its_gap": 15, "steps": [{"from_charge": 1, "to_charge": 0, "G₀W₀'s_level_with_the_atoms_held_eV": 0.64, "r²SCAN's_relaxation_energy_eV": 0.1, "change_in_a_larger_supercell_eV": -0.21}]}, "(0/−1)": {"r²SCAN's_level_as_percent_of_HSE06's_gap": 47, "G₀W₀'s_level_above_its_valence_band_eV": 0.82, "as_percent_of_its_gap": 38, "steps": [{"from_charge": -1, "to_charge": 0, "G₀W₀'s_level_with_the_atoms_held_eV": 1.06, "r²SCAN's_relaxation_energy_eV": 0.1, "change_in_a_larger_supercell_eV": -0.34}]}}}}, "HSE06": {"method": {"name": "HSE06 supercell at one k-point, with the atoms relaxed from where r²SCAN left them after a search in PBEsol, and corrected for its size, with r²SCAN's changes of energy in a larger supercell of 128 atoms at four k-points", "program": "Our DFT code, after the semilocal runs in VASP 6.6.1, with our own scripts for the search, the relaxations and the size correction", "known_error": "As it's run here, 22 levels of single acceptors were 0.12 eV from measured ones on average, or 29% of their mean depth. It gave no value for 2 more, which may be the harder ones. The tests of the method as it's run here weren't blind: the calculation, and our rules for which values count, were refined after results on those cases had been seen, though nothing was fitted to them."}, "values": {"host_band_gap_eV": 1.96, "stable_charges": [1, 0, -1], "transition_levels": [{"charges": "+1/0", "above_valence_band_eV": 0.22, "below_conduction_band_eV": 1.75}, {"charges": "0/-1", "above_valence_band_eV": 0.73, "below_conduction_band_eV": 1.23}], "capture_of_a_carrier": {"check_of_the_relaxation_energy": {"method": "r²SCAN in VASP, on its own structures, corrected for each cell's size", "in_the_first_supercell_at_one_k_point_eV": 0.12, "in_128_atoms_with_four_k_points_eV": 0.08, "note": "With those four the defect's level is a partly filled band, which can hide a real Jahn–Teller distortion, so that cell's value may itself be too low."}, "charge_before": 0, "captures": "electron", "zero_phonon_line_eV": 1.23, "relaxation_energy_eV": 0.12, "mean_phonon_energy_meV": 83, "huang_rhys_factor": 1.5, "classical_barrier_to_nonradiative_capture_eV": 2.52, "emission_peak_if_radiative_eV": 1.11, "emission_width_at_300_K_eV": 0.25}}}, "DD-RSH-CAM": {"method": {"name": "DD-RSH-CAM supercell at one k-point, with the atoms relaxed from where r²SCAN left them after a search in PBEsol, and corrected for its size, with r²SCAN's changes of energy in a larger supercell of 128 atoms at four k-points", "program": "Our DFT code, after the semilocal runs in VASP 6.6.1, with our own scripts for the search, the relaxations and the size correction", "known_error": "As it's run here, 20 levels of single acceptors were 0.53 eV from measured ones on average, or 122% of their mean depth, and mostly too deep. We count that as a miss. It gave no value for 4 more, which may be the harder ones. The tests of the method as it's run here weren't blind: the calculation, and our rules for which values count, were refined after results on those cases had been seen, though nothing was fitted to them."}, "values": {"host_band_gap_eV": 1.95, "stable_charges": [1, 0, -1], "transition_levels": [{"charges": "+1/0", "above_valence_band_eV": 0.31, "below_conduction_band_eV": 1.65}, {"charges": "0/-1", "above_valence_band_eV": 0.81, "below_conduction_band_eV": 1.15}]}}}, "formation_energy_from_the_elements_in_mid_gap": {"about": "The guest comes from its element at 0 K, and any atom that it replaces returns to its own, so no compound limits their chemical potentials. The Fermi level is in the middle of HSE06's gap, and each method has its own lowest charge there. The elements have r²SCAN's structures and magnetic orders in each method, but for weak moments and moves worth under 0.05 eV, and any change that r²SCAN found in a larger supercell is added in each. Unless it's noted otherwise, the r²SCAN and rev-vdW-DF2 values are VASP's, shifted by our DFT code's difference from it on single points in r²SCAN. The HSE06 value comes from the same code and supercells as its levels, with no dispersion forces. The rev-vdW-DF2 value comes from single points in VASP on r²SCAN's structures and spins, at each charge within 0.5 eV of the lowest in r²SCAN. HSE06's and rev-vdW-DF2's formation energies haven't been checked against measurements.", "r²SCAN": {"program": "VASP, shifted towards our DFT code", "charge": -1, "energy_eV": 5.5}, "HSE06": {"program": "our DFT code", "charge": -1, "energy_eV": 5.46, "by_charge_with_fermi_level_at_valence_band_top_eV": {"+1": 5.5, "0": 5.71, "−1": 6.44}}, "rev-vdW-DF2": {"program": "VASP, shifted towards our DFT code", "charge": -1, "energy_eV": 5.28}, "agreement": {"on_the_sign": "they agree", "spread_eV": 0.22, "spread_as_percent_of_the_mean_size": 4}}, "explaining_quantities": {"about": "These are for the first supercell, and the charges that came out stable, except those whose energy is only an estimate. Each functional relaxes from the last one's structure, and stops once it's predicted to gain under 8 meV more (16 in r²SCAN, after its first step), so distances may be a few hundredths of an Å off its own minimum, or still the last one's. One k-point can split bonds that should be equal, by as much as 6% for a soft centre in a narrow gap, and so a splitting of that size doesn't show a real distortion. A guest's move off its site may be false too. Orbitals are Kohn–Sham ones at the supercell's one k-point, which misses the band edges, and count from that functional's own valence-band top with no correction for the cell's charge, so they aren't transition levels. The nearest atoms needn't all be bonded.", "host_band_edges_on_r²SCAN's_structure_with_the_mean_potentials_aligned": {"r²SCAN": {"valence_band_top_eV": 0.0, "conduction_band_bottom_eV": 1.44}, "HSE06": {"valence_band_top_eV": -0.38, "conduction_band_bottom_eV": 1.58}}, "host_static_permittivity_in_r²SCAN_principal_values": [8.8, 8.8, 8.8], "r²SCAN": {"moments_and_shares": "within VASP's atomic spheres", "nearest_atoms_of_the_replaced_atom_Å": {"P": [1.96, 1.96, 1.97, 1.97]}, "by_charge": {"+1": {"no_atom_moved_in_this_functional": true, "nearest_atoms_Å": {"P": [2.27, 2.27, 2.33, 2.34]}, "guest_off_its_site_Å": 0.09, "largest_move_of_a_host_atom_Å": 0.35, "the_cell's_moment_μB": 0, "highest_filled_orbital": {"eV": 0.03, "percent_on_the_guest": 17}, "lowest_empty_orbital": {"eV": 0.54, "percent_on_the_guest": 12}}, "0": {"no_atom_moved_in_this_functional": true, "nearest_atoms_Å": {"P": [2.27, 2.27, 2.31, 2.31]}, "guest_off_its_site_Å": 0.08, "largest_move_of_a_host_atom_Å": 0.35, "the_cell's_moment_μB": 1, "moment_on_the_guest_μB": 0.08, "highest_filled_orbital": {"eV": 0.35, "percent_on_the_guest": 12}, "lowest_empty_orbital": {"eV": 0.76, "percent_on_the_guest": 15}}, "-1": {"no_atom_moved_in_this_functional": true, "nearest_atoms_Å": {"P": [2.27, 2.27, 2.28, 2.28]}, "guest_off_its_site_Å": 0.06, "largest_move_of_a_host_atom_Å": 0.33, "the_cell's_moment_μB": 0, "highest_filled_orbital": {"eV": 0.66, "percent_on_the_guest": 16}, "lowest_empty_orbital": {"eV": 2.05, "percent_on_the_guest": 3}}}}, "HSE06": {"moments_and_shares": "Hirshfeld's and Voronoi's, in our DFT code", "nearest_atoms_of_the_replaced_atom_Å": {"P": [1.96, 1.96, 1.97, 1.97]}, "by_charge": {"+1": {"nearest_atoms_Å": {"P": [2.26, 2.26, 2.35, 2.35]}, "guest_off_its_site_Å": 0.09, "largest_move_of_a_host_atom_Å": 0.35, "the_cell's_moment_μB": 0, "highest_filled_orbital": {"eV": 0.02, "percent_on_the_guest": 13}, "lowest_empty_orbital": {"eV": 0.96, "percent_on_the_guest": 9}}, "0": {"no_atom_moved_in_this_functional": true, "nearest_atoms_Å": {"P": [2.27, 2.27, 2.31, 2.31]}, "guest_off_its_site_Å": 0.08, "largest_move_of_a_host_atom_Å": 0.35, "the_cell's_moment_μB": 1, "moment_on_the_guest_μB": 0.13, "highest_filled_orbital": {"eV": 0.29, "percent_on_the_guest": 9}, "lowest_empty_orbital": {"eV": 1.16, "percent_on_the_guest": 11}}, "-1": {"nearest_atoms_Å": {"P": [2.26, 2.26, 2.27, 2.27]}, "guest_off_its_site_Å": 0.06, "largest_move_of_a_host_atom_Å": 0.32, "the_cell's_moment_μB": 0, "highest_filled_orbital": {"eV": 0.57, "percent_on_the_guest": 12}, "lowest_empty_orbital": {"eV": 2.59, "percent_on_the_guest": 1}}}}, "DD-RSH-CAM": {"moments_and_shares": "Hirshfeld's and Voronoi's, in our DFT code", "nearest_atoms_of_the_replaced_atom_Å": {"P": [1.96, 1.96, 1.97, 1.97]}, "by_charge": {"+1": {"nearest_atoms_Å": {"P": [2.28, 2.28, 2.37, 2.37]}, "guest_off_its_site_Å": 0.08, "largest_move_of_a_host_atom_Å": 0.36, "the_cell's_moment_μB": 0, "highest_filled_orbital": {"eV": 0.07, "percent_on_the_guest": 12}, "lowest_empty_orbital": {"eV": 1.11, "percent_on_the_guest": 8}}, "0": {"nearest_atoms_Å": {"P": [2.28, 2.28, 2.33, 2.33]}, "guest_off_its_site_Å": 0.08, "largest_move_of_a_host_atom_Å": 0.35, "the_cell's_moment_μB": 1, "moment_on_the_guest_μB": 0.12, "highest_filled_orbital": {"eV": 0.34, "percent_on_the_guest": 9}, "lowest_empty_orbital": {"eV": 1.32, "percent_on_the_guest": 10}}, "-1": {"no_atom_moved_in_this_functional": true, "nearest_atoms_Å": {"P": [2.27, 2.27, 2.28, 2.28]}, "guest_off_its_site_Å": 0.06, "largest_move_of_a_host_atom_Å": 0.33, "the_cell's_moment_μB": 0, "highest_filled_orbital": {"eV": 0.6, "percent_on_the_guest": 11}, "lowest_empty_orbital": {"eV": 2.57, "percent_on_the_guest": 1}}}}}, "structure": {"host": {"relaxed_in": "r²SCAN", "relaxed_by": "our DFT code", "cell": {"a": 4.536}, "sites": [["B", "4a", 0, 0, 0], ["P", "4c", 0.25, 0.25, 0.25]], "starting_structure": "a measured one from the Crystallography Open Database"}, "defect_in_r²SCAN": {"supercell_vectors_Å": [[-6.804, 0.0, 6.804], [0.0, 6.804, 6.804], [-6.804, 6.804, 0.0]], "the_16_nearest_atoms_from_the_guest_by_charge_Å": {"+1": [["P", 1.33, -1.36, -1.24], ["P", -1.35, 1.34, -1.23], ["P", 1.29, 1.3, 1.45], ["P", -1.31, -1.3, 1.44], ["B", 2.25, 2.26, 0.06], ["B", 2.29, -0.01, -2.22], ["B", -0.02, 2.3, -2.22], ["B", -0.01, -2.31, -2.22], ["B", -2.31, -0.01, -2.22], ["B", -2.28, -2.27, 0.06], ["B", 2.29, -2.31, 0.08], ["B", -2.31, 2.3, 0.08], ["B", 2.28, -0.02, 2.39], ["B", -0.03, 2.29, 2.39], ["B", 0.01, -2.3, 2.38], ["B", -2.3, 0.01, 2.38]], "0": [["P", 1.33, -1.34, -1.25], ["P", -1.34, 1.34, -1.25], ["P", 1.29, 1.3, 1.41], ["P", -1.29, -1.3, 1.41], ["B", -2.3, 0.01, -2.23], ["B", 2.3, -0.01, -2.23], ["B", 0.01, -2.31, -2.23], ["B", -0.01, 2.31, -2.23], ["B", -2.28, -2.29, 0.07], ["B", 2.28, 2.29, 0.07], ["B", -2.3, 2.3, 0.07], ["B", 2.3, -2.3, 0.07], ["B", -2.29, 0.01, 2.38], ["B", 2.29, -0.01, 2.38], ["B", 0.01, -2.3, 2.38], ["B", -0.01, 2.3, 2.38]], "-1": [["P", 1.32, -1.34, -1.26], ["P", -1.33, 1.33, -1.26], ["P", 1.29, 1.3, 1.36], ["P", -1.29, -1.29, 1.36], ["B", 2.3, -0.02, -2.24], ["B", 0.01, -2.3, -2.24], ["B", -0.02, 2.3, -2.24], ["B", -2.3, 0.02, -2.24], ["B", 2.29, -2.3, 0.05], ["B", -2.3, 2.3, 0.05], ["B", 2.3, 2.3, 0.07], ["B", -2.3, -2.3, 0.07], ["B", 2.29, 0.0, 2.36], ["B", 0.0, 2.3, 2.36], ["B", 0.0, -2.3, 2.36], ["B", -2.3, 0.0, 2.36]]}}}, "notes": {"on all the methods": ["Charges from +3 to −1 were calculated, in a supercell of 54 atoms whose images lie 9.6 Å apart. There, at one mean-value k-point, away from Γ, VASP relaxed 27 defect structures with PBEsol, and then, with r²SCAN, the best at each charge that the defect held. A relaxation stops, often at its first step in the second functional, once it is predicted to gain under 4 meV more in the first or 8 meV in the second (16 after its first step), and that gain is counted. One that runs out of steps may have up to 50 meV left. The size correction (after Kumagai and Oba) uses a static permittivity of 8.8. Of the structures in PBEsol, 12 began from random distortions, at charges of +1, 0 and −1. Where PBEsol left other forms near the best there, the lowest few were relaxed in r²SCAN too. That stage found no clearly lower state that is counted.", "This Cd has no valence electron left to give once the defect's charge is −1, so at +1 the further holes are on the host's atoms.", "At a charge of −1 the larger supercell changed the energy by far more than is usual, so the two cells may have relaxed to different structures, and the energies and levels there are less sure. The capture's numbers may then be far off, since its energy includes that change, and its relaxation is the first cell's.", "Only the nearest neighbours are listed, so longer bonds may be left out.", "Every value leaves out spin–orbit coupling, which in r²SCAN hardly changes the host's gap.", "The host was relaxed with its symmetry kept. On a coarser k-mesh that both codes took, VASP's gap with the supercell's PAW files differs from our DFT code's in HSE06 by −0.009 eV (−0.5%), and in DD-RSH-CAM by +0.012 eV (+0.6%).", "DD-RSH-CAM's share of exact exchange comes from the electronic permittivity in r²SCAN, and wasn't made self-consistent. Fitted to the screening in the random-phase approximation on r²SCAN's bands, its inverse range is 1.42 Å⁻¹.", "The search can still miss a lower structure. In 91 settled defects of a random sample, twelve further random starting structures at each charge that they held lowered the least energy at some Fermi level by over 0.1 eV in 11, in r²SCAN's first supercell. The median of those falls was 0.4 eV (17% of the gap), and the largest 1.9 eV. Counting unstable charges too, 27 of 424 states fell by over 0.1 eV. This record's values include no such further random structures.", "To scale any error here, 0.1 eV is 5.1% of this crystal's gap in HSE06. The tests and other runs of ours that the methods' notes cite mostly used earlier builds of the programs."], "on r²SCAN": ["Aligned by the mean electrostatic potential, HSE06's valence-band top lies 0.38 eV below r²SCAN's, and its conduction-band bottom 0.14 eV above r²SCAN's, whose gap is 1.44 eV with the supercell's settings. Unless it is said below, a deep level stays put while those edges move, so its depth changes by that edge's shift.", "With r²SCAN, VASP also relaxed the states that are stable or nearly so in a larger supercell, of 128 atoms whose images lie 12.8 Å apart, and corrected them likewise. That changed their energies by 0.00 eV at +1, −0.22 eV at 0 and −0.55 eV at −1. In that cell they and the perfect crystal were last relaxed with four k-points in place of one, which by itself changed their energies by up to 0.13 eV. The results include those changes, while the structures and the relaxation that follows a capture are the first cell's. Any other charge takes the change of the nearest one that was repeated. Counting from the valence-band top, the first cell alone gave (+1/0) at 0.63 eV; (0/−1) at 1.27 eV. A still larger cell might move (+1/0), (0/−1) and the formation energy by up to as much again, either way.", "At a charge of −1, it has 4 P at 2.27 Å, where B had 4 P at 1.96 Å. At a charge of 0, with one unpaired electron and 52% of the atoms' spin on two P and one Cd, it has 4 P at 2.27 to 2.31 Å, where B had 4 P at 1.96 Å. At a charge of +1, it has 4 P at 2.27 to 2.34 Å, where B had 4 P at 1.96 Å.", "At a charge of 0 the defect can capture an electron from the conduction-band bottom, which frees 1.03 eV. The atoms then move, by 0.5 amu^½ Å in mass-weighted distance, and give 0.12 eV to phonons, so the emission peaks at 0.91 eV. By the forces that set off that motion, the phonons' mean energy is 82 meV, and so the Huang–Rhys factor is 1.5. That makes the band 0.24 eV wide at half its height in the cold, and 0.25 eV at 300 K. The two states' parabolas cross 1.7 eV up, which is the classical barrier to capture without light. Any error in HSE06's gap passes into these energies. Stiff modes rule the phonons' mean energy, so the Huang–Rhys factor is a lower bound. In our tests of an earlier version of this method in GaN, emission peaks were 0.15 to 0.9 eV too low, or 4 to 26% of its gap.", "These further numbers aren't settled. At a charge of 0 the search for a trapped hole found one that is bound by 1.23 eV, but only 17% of it lies on its leading atom. The distortion that traps the hole costs 0.11 eV, so that its light would peak at 0.62 eV.", "These numbers aren't settled, and are only for information. With the Fermi level at the valence-band top, the formation energy came out at 5.03 eV at a charge of +2.", "With the Fermi level at the valence-band top, the formation energy is 6.07 eV at a charge of +3. By these runs that charge is never stable, and in a larger cell the defect may not keep it.", "The supercell's shape and volume were held, and the strain around this Cd reaches its images, so the formation energies may be too high or too low.", "The chemical potentials rest on energies at 0 K in r²SCAN, by our DFT code, of the elements, the host and any competing phases, each relaxed within its symmetry and searched for lower magnetic states in small cells. Those phases were picked from lists of known and predicted crystals by earlier calculations and learned potentials' estimates, so one may have been missed. Unmeasured cells that seem to be only the host with a little of the guest weren't counted."], "on HSE06": ["Our DFT code then relaxed the perfect cell and five of the defect's structures in HSE06, on the same lattice. The perfect cell's atoms hardly moved. The valence-band top is the perfect cell's highest level, moved by HSE06's step from its k-point to the true top, and the gap of 2.0 eV is HSE06's by our DFT code.", "At each structure's end our DFT code searched for a lower electronic state, with the net spin free. The atoms were held in that search, so it can miss a state that is lower only once they have moved. For the states that count it found none more than 0.03 eV lower.", "With r²SCAN, VASP also relaxed the states that are stable or nearly so in a larger supercell, of 128 atoms whose images lie 12.8 Å apart, and corrected them likewise. That changed their energies by 0.00 eV at +1, −0.22 eV at 0 and −0.55 eV at −1. In that cell they and the perfect crystal were last relaxed with four k-points in place of one, which by itself changed their energies by up to 0.13 eV. HSE06 wasn't run in that cell, and its energies at those charges are given the same changes. A still larger cell might move a level by up to as much again, either way. Any other charge takes the change of the nearest one that was repeated.", "As the Fermi level rises through the gap, the defect's charge goes from +1 to 0, then −1. (+1/0) lies 0.22 eV above the valence-band top and 1.75 eV below the conduction-band bottom. (0/−1) lies 0.73 eV above the valence-band top and 1.23 eV below the conduction-band bottom.", "Counting from the valence-band top, the study from r²SCAN's energies, in the same gap, has (+1/0) at 0.42 eV; (0/−1) at 0.93 eV.", "At a charge of −1, it has 4 P at 2.26 Å, where B had 4 P at 1.96 Å. At a charge of 0, with one unpaired electron and 55% of the atoms' spin on three P and one Cd, it has 4 P at 2.27 to 2.31 Å, where B had 4 P at 1.96 Å. At a charge of +1, it has 4 P at 2.26 to 2.35 Å, where B had 4 P at 1.96 Å.", "The defect's own relaxation in HSE06 gained 0.02 eV at +3, 0.01 eV at +2, 0.01 eV at +1, 0.00 eV at 0 and 0.00 eV at −1.", "At a charge of 0 the defect can capture an electron from the conduction-band bottom, which frees 1.23 eV. The atoms then move, by 0.5 amu^½ Å in mass-weighted distance, and give 0.12 eV to phonons, so the emission peaks at 1.11 eV. By the forces that set off that motion, the phonons' mean energy is 83 meV, and so the Huang–Rhys factor is 1.5. That makes the band 0.24 eV wide at half its height in the cold, and 0.25 eV at 300 K. The two states' parabolas cross 2.5 eV up, which is the classical barrier to capture without light. Any error in HSE06's gap passes into these energies. Stiff modes rule the phonons' mean energy, so the Huang–Rhys factor is a lower bound. This hybrid's light, as it's calculated here, wasn't checked against measurement."], "on DD-RSH-CAM": ["Our DFT code then relaxed the perfect cell and five of the defect's structures in DD-RSH-CAM, on the same lattice. The perfect cell's atoms hardly moved. The valence-band top is the perfect cell's highest level, moved by DD-RSH-CAM's step from its k-point to the true top, and the gap of 2.0 eV is DD-RSH-CAM's by our DFT code. DD-RSH-CAM's share of exact exchange falls from 100% at short range to 11% at long range, which is the inverse of the crystal's electronic permittivity, and is half way between at 0.3 Å.", "At each structure's end our DFT code searched for a lower electronic state, with the net spin free. The atoms were held in that search, so it can miss a state that is lower only once they have moved. For the states that count it found none more than 0.03 eV lower.", "With r²SCAN, VASP also relaxed the states that are stable or nearly so in a larger supercell, of 128 atoms whose images lie 12.8 Å apart, and corrected them likewise. That changed their energies by 0.00 eV at +1, −0.22 eV at 0 and −0.55 eV at −1. In that cell they and the perfect crystal were last relaxed with four k-points in place of one, which by itself changed their energies by up to 0.13 eV. DD-RSH-CAM wasn't run in that cell, and its energies at those charges are given the same changes. A still larger cell might move a level by up to as much again, either way. Any other charge takes the change of the nearest one that was repeated.", "Counting from the valence-band top, the study from r²SCAN's energies, in HSE06's gap of 2.0 eV, has (+1/0) at 0.42 eV; (0/−1) at 0.93 eV. That puts (+1/0) 1.54 eV and (0/−1) 1.03 eV below HSE06's conduction-band bottom.", "At a charge of −1, it has 4 P at 2.27 Å, where B had 4 P at 1.96 Å. At a charge of 0, with one unpaired electron and 54% of the atoms' spin on three P and one Cd, it has 4 P at 2.28 to 2.33 Å, where B had 4 P at 1.96 Å. At a charge of +1, it has 4 P at 2.28 to 2.37 Å, where B had 4 P at 1.96 Å.", "The defect's own relaxation in DD-RSH-CAM gained 0.04 eV at +3, 0.01 eV at +2, 0.01 eV at +1, 0.00 eV at 0 and 0.00 eV at −1.", "The atoms then move, by 0.6 amu^½ Å in mass-weighted distance, and give 0.15 eV to phonons, so the emission peaks at 0.99 eV. By the forces that set off that motion, the phonons' mean energy is 79 meV, and so the Huang–Rhys factor is 1.9. That makes the band 0.26 eV wide at half its height in the cold, and 0.27 eV at 300 K. The two states' parabolas cross 1.6 eV up, which is the classical barrier to capture without light. Any error in DD-RSH-CAM's gap passes into these energies. Stiff modes rule the phonons' mean energy, so the Huang–Rhys factor is a lower bound. This hybrid's light, as it's calculated here, wasn't checked against measurement."]}, "run_times": ["HSE06 single point, with a search for lower states, in our DFT code, 2 runs (54 atoms): 27 to 39 s each on 8 vCPUs (AMD EPYC, Intel Xeon).", "HSE06 relaxation, with a search for lower states, in our DFT code, 6 runs (54 atoms): 28 to 272 s each on 8 vCPUs (AMD EPYC, Intel Xeon).", "HSE06 band edges of the host in our DFT code (2 atoms): 4 s on 16 vCPUs (AMD EPYC).", "DD-RSH-CAM single point, with a search for lower states, in our DFT code, 2 runs (54 atoms): 37 to 41 s each on 8 vCPUs (AMD EPYC, Intel Xeon).", "DD-RSH-CAM relaxation, with a search for lower states, in our DFT code, 6 runs (54 atoms): 19 to 327 s each on 8 vCPUs (AMD EPYC, Intel Xeon).", "DD-RSH-CAM band edges of the host in our DFT code (2 atoms): 5 s on 16 vCPUs (AMD EPYC).", "HSE06 single point of a reference in our DFT code, 2 runs (2 to 12 atoms): 17 to 18 s each on 8 vCPUs (AMD EPYC).", "r²SCAN single point, with a search for lower states, in our DFT code, 4 runs (54 atoms): 25 to 50 s each on 8 vCPUs (AMD EPYC, Intel Xeon).", "r²SCAN single point of a reference in our DFT code, 2 runs (2 to 12 atoms): 3 to 5 s each on 8 vCPUs (AMD EPYC).", "G₀W₀ of the host in our DFT code (2 atoms): 19 s on 16 vCPUs (Intel Xeon).", "G₀W₀ of a doped supercell in our DFT code, 2 runs (54 atoms): 21 to 39 s each on 16 vCPUs (AMD EPYC)."]}